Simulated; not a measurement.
{"formula": "K4Fe3F12", "space_group": "C2/m", "property": "electric field gradients and quadrupole couplings", "method": {"name": "r²SCAN+U (U = 2.5 eV on Fe)", "program": "dft", "known_error": "In our tests on 74 crystals, none a known magnet or with a U, 83 quadrupole couplings lay typically 10% from the measured ones, but small ones can be far off, and in four salts with nearly degenerate d orbitals Fe's Mössbauer splittings were mostly 1.6 to 3 times too large."}, "notes": ["The gradients are for atoms at rest. Vzz is the tensor's principal value of largest size. A coupling is the size of eQVzz/h, for the isotope's tabulated quadrupole moment Q (Stone, IAEA, INDC(NDS)-0833, 2021). A site's number counts its element's sites in the structure's order.", "The gradients are those of the magnetic state, whose order, uneven filling of the orbitals or slight distortion can give a site a gradient or an asymmetry that the structure's symmetry forbids. Where it makes a site's atoms differ, the largest is given. An NQR line leaves out the hyperfine field of that order, which would split it.", "The remaining notes are on the crystal's structure and ground state.", "In our tests on five chlorides and bromides, the gap in r²SCAN with a U was up to 1.5 eV too narrow. We have tested no fluoride, whose gap may be several eV too narrow.", "r²SCAN+U can choose the wrong magnetic order, or give one to a crystal that really has none.", "With a U, an order of the d orbitals can distort a crystal far more than it really does."], "caution": "The crystal's structure or ground state is in some doubt; see the notes after the results.", "structure": {"cell": {"a": 9.963, "b": 5.758, "c": 9.838, "beta": 109.31}, "sites": [["K", "4i", 0.1392, 0, 0.4152], ["K", "4i", 0.2854, 0, 0.8628], ["Fe", "2a", 0, 0, 0], ["Fe", "4i", 0.42, 0, 0.2568], ["F", "4i", 0.2177, 0, 0.1217], ["F", "4i", 0.3838, 0, 0.6419], ["F", "8j", 0.0438, 0.2611, 0.8792], ["F", "8j", 0.1274, 0.2553, 0.6415]], "relaxed_in": "r²SCAN+U (U = 2.5 eV on Fe)", "starting_structure": "a measured one from the Crystallography Open Database"}, "values": {"sites": {"K1": {"Vzz_1e21_V_per_m2": 0.186, "asymmetry": 0.05, "Vzz_axis": "at 36° to its shortest bond (to F)", "isotope": "39K", "quadrupole_coupling_size_MHz": 0.271, "highest_NQR_line_MHz": 0.136}, "K2": {"Vzz_1e21_V_per_m2": -1.38, "asymmetry": 0.05, "Vzz_axis": "at 37° to its shortest bond (to F)", "isotope": "39K", "quadrupole_coupling_size_MHz": 2.02, "highest_NQR_line_MHz": 1.01}, "Fe1": {"Vzz_1e21_V_per_m2": 20.1, "asymmetry": 0.11}, "Fe2": {"Vzz_1e21_V_per_m2": 2.19, "asymmetry": 0.17}, "F1": {"Vzz_1e21_V_per_m2": 9.07, "asymmetry": 0.1}, "F2": {"Vzz_1e21_V_per_m2": 6.47, "asymmetry": 0.21}, "F3": {"Vzz_1e21_V_per_m2": 9.19, "asymmetry": 0.05}, "F4": {"Vzz_1e21_V_per_m2": 6.49, "asymmetry": 0.21}}}, "ground_state": {"method": "r²SCAN+U", "program": "dft", "energy_above_hull_meV_per_atom": 0, "magnetic_order": "ferrimagnetic", "kind_of_order_is_decided_in_this_method": false}, "notes_on_the_results": {"notes": ["The remaining notes are on the crystal's structure and ground state.", "The crystal's structure is within 0.1 Å of space group R-3m.", "The crystal's relaxation began in space group R-3m with 19 atoms in the primitive cell, and didn't keep that symmetry.", "The magnetic order is undecided, since the lowest states are too close to rank with confidence.", "The electrons with a U may settle in several states, and this is the lowest that a search found in this cell."]}, "run_times": {"this_property": ["r²SCAN+U single point with electric field gradients (19 atoms, 196 k-points, spin-polarised): 36 s on 16 vCPUs (AMD EPYC)."]}}